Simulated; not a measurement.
{"formula": "C6H2NF5", "space_group": "Cc", "property": "refractive index and optical absorption", "method": {"name": "r²SCAN+rVV10 by independent particles, moved to HSE06's gap, without excitons, local fields, phonons or spin–orbit coupling", "program": "dft", "known_error": "In our tests on three crystals of molecules or rare-gas atoms the refractive index was 6 to 9% too high, partly because their relaxed cells are denser than the measured ones."}, "notes": ["Local fields, which are strong in a molecule or a molecular ion, would lower the index most along its bonds, and can halve the birefringence.", "The onsets rest on HSE06's gap, which is too narrow in such crystals, and leave out excitons, which lower a real edge and so take back much of that error, or reverse it. In our two tests, that gap lay 0.3 and 0.4 eV above the measured edge of absorption.", "The remaining notes are on the crystal's structure and ground state.", "In a crystal of molecules, the gap in r²SCAN+rVV10 was typically 35 to 45% narrower than by G₀W₀ in our tests."], "structure": {"cell": {"a": 7.569, "b": 13.123, "c": 6.172, "beta": 111.25}, "sites": [["C", "4a", 0, 0.0904, 0], ["C", "4a", 0.0629, 0.3024, 0.0029], ["C", "4a", 0.1646, 0.1284, 0.9811], ["C", "4a", 0.1956, 0.2323, 0.9852], ["C", "4a", 0.3673, 0.3419, 0.5228], ["C", "4a", 0.3988, 0.2381, 0.522], ["H", "4a", 0.1888, 0.4298, 0.9404], ["H", "4a", 0.4829, 0.0497, 0.4812], ["N", "4a", 0.0976, 0.4054, 0.0146], ["F", "4a", 0.2078, 0.3765, 0.5425], ["F", "4a", 0.2663, 0.1735, 0.5372], ["F", "4a", 0.294, 0.0639, 0.9588], ["F", "4a", 0.3583, 0.2674, 0.9739], ["F", "4a", 0.4699, 0.4896, 0.994]], "relaxed_in": "r²SCAN+rVV10", "starting_structure": "a measured one from the Crystallography Open Database"}, "values": {"refractive_index_at_long_wavelengths": 1.69, "electronic_permittivity": 2.87, "refractive_index_at_589_nm": 1.73, "refractive_index_at_589_nm_by_polarisation": {"nearly perpendicular to the ab plane": 1.44, "at 4° from a": 1.82, "along b": 1.91}, "birefringence_at_long_wavelengths": 0.421, "birefringence_at_589_nm": 0.469, "abbe_number": 25, "onset_of_direct_absorption_at_1_per_μm_eV": 5.09, "onset_above_band_gap_eV": 1.24, "onset_of_direct_absorption_at_10_per_μm_eV": 5.15, "direct_absorption_at_589_nm_per_μm": 0, "efficiency_of_an_ideal_solar_cell_0.5_μm_thick_by_direct_absorption_percent": 0.0}, "ground_state": {"method": "r²SCAN+rVV10", "program": "dft", "energy_above_hull_meV_per_atom": 315, "magnetic_order": "none"}, "notes_on_the_results": {"notes": ["Every transition is moved up by 1.00 eV, which makes the least direct gap 3.87 eV, as in HSE06. That is also its band gap, to within 0.02 eV.", "The transition across r²SCAN+rVV10's least direct gap, at Γ, is weak: its Kane energy 2|p|²/m is 0.02 eV, as a mean over polarisations. The first transition at that point whose mean Kane energy is 1 eV or more lies 1.76 eV higher.", "Direct absorption that is under 1 per μm, but can still matter in a thick piece, begins at the least direct gap of 3.87 eV.", "Some polarisation reaches 1 per μm at 5.04 eV, and at 5.19 eV all of them do, a spread of 0.15 eV. The first polarisation lies along b and the last nearly perpendicular to the ab plane, 90° apart.", "Up to 11 eV, the mean ε₂, smoothed by 0.1 eV, has peaks of 6.4 at 5.8 eV, 4.3 at 6.5 eV, 0.97 at 8.0 eV and 0.83 at 9.5 eV.", "The remaining notes are on the crystal's structure and ground state.", "Its volume ends 5% smaller than in the measured structure from which it began. The calculation leaves out thermal and zero-point expansion."]}, "run_times": {"this_property": ["HSE06 single point with band energies (28 atoms, 36 k-points, bands at 5 k-points): 26 s on 16 vCPUs (AMD EPYC).", "r²SCAN+rVV10 single point with independent-particle optics (28 atoms, 60 k-points, 135 bands, k·p interpolation between the k-points): 29 s on 16 vCPUs (AMD EPYC).", "r²SCAN+rVV10 single point with independent-particle optics (28 atoms, 60 k-points, 1 k-point for the optics, 40 empty bands): 20 s on 16 vCPUs (AMD EPYC).", "Together these used 20 vCPU-minutes."]}}